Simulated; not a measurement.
{"formula": "RbCoAsO4", "space_group": "R-3", "property": "relaxed structure and formation energy", "method": {"name": "r²SCAN+U (U = 2.3 eV on Co)", "program": "dft", "known_error": "On oxides and halides with a U in our tests, it missed measured formation enthalpies by 0.03 eV per atom and volumes by 1% on average. Its competing phases and elements may have used any of our builds. Put on one zero, their energies agreed within 0.13 meV per atom in nine of ten, but about one magnetic run in fifty ended in another state."}, "notes": ["A learned potential took the relaxation's first steps, and DFT finished it. No distortion of lower symmetry was looked for, except any that an order of spins or orbitals brings, so the crystal may be unstable against one.", "The hull is built from a list of measured and predicted phases of these elements, in the same method. Most of those were relaxed by a learned potential and then loosely by DFT, which in a few left the potential's cell as it was.", "The energies of the metals with a U, and of O₂, F₂ and Cl₂, each have a shift that is fitted to measured formation enthalpies.", "A label such as O1 counts that element's sites, in the structure's order.", "The formation energy is relative to bcc Rb, Co's fitted energy, black As (not its usual form) and O₂'s fitted energy.", "Our list of phases has no other structure of this formula, so none was compared.", "Its gap is called direct or indirect in the zone of the magnetic cell, which is twice as large as the crystal's primitive cell and folds its bands.", "In our tests on oxides, the gap in r²SCAN with a U missed measured ones by 0.5 eV on average, and was about as often too wide as too narrow.", "r²SCAN+U can choose the wrong magnetic order, or give one to a crystal that really has none."], "caution": "Some of these results are doubtful; see the notes after them.", "values": {"formation_energy_eV_per_atom": -1.687, "energy_above_hull_meV_per_atom": 0, "band_gap_eV": 2.96, "gap_is_direct": true, "least_direct_gap_eV": 2.96, "density_g_per_cm3": 4.26, "volume_Å3_per_atom": 15.79, "magnetic_order": "antiferromagnetic", "kind_of_order_is_decided_in_this_method": true, "net_moment_μB_per_formula_unit": 0.0, "dimensions_of_bonding": 3, "is_polar": false, "nearest_neighbours_Å": {"As–O": 1.67, "Co–O": 2.09, "Rb–O": 2.85}, "neighbours": {"Rb": "7 O (1 at 2.85, 3 at 2.94 and 3 at 2.98 Å)", "Co": "6 O (3 at 2.09 and 3 at 2.12 Å) [CoO₆ octahedron]", "As": "4 O (1 at 1.67 and 3 at 1.71 Å) [AsO₄ tetrahedron]", "O1": "1 As at 1.67 Å and 4 Rb (1 at 2.85 and 3 at 2.94 Å)", "O2": "1 As at 1.71 Å, 2 Co at 2.09 and 2.12 Å and 1 Rb at 2.98 Å"}, "shortest_distances_of_other_pairs_Å": {"Co–Co": 2.93, "Rb–Co": 3.7, "Rb–Rb": 3.93}, "lowest_mixture_of_other_formulas": [{"formula": "Rb5As3O10", "space_group": "P2_12_12_1", "share_of_atoms": 0.514, "formation_energy_eV_per_atom": -1.864, "structure_is_by_analogy": true}, {"formula": "Co7O2(AsO6)(AsO4)", "space_group": "Imma", "share_of_atoms": 0.3, "formation_energy_eV_per_atom": -1.394, "structure_is_from": "the Materials Project"}, {"formula": "Co3(AsO4)2", "space_group": "P2_1/c", "share_of_atoms": 0.186, "formation_energy_eV_per_atom": -1.437, "structure_is_from": "the Materials Project"}], "energy_above_that_mixture_meV_per_atom": -43}, "structure": {"cell": {"a": 5.077, "c": 29.722}, "sites": [["Rb", "6c", 0, 0, 0.2107], ["Co", "6c", 0, 0, 0.3353], ["As", "6c", 0, 0, 0.0585], ["O", "6c", 0, 0, 0.1148], ["O", "18f", 0.0062, 0.3235, 0.9596]], "relaxed_in": "r²SCAN+U (U = 2.3 eV on Co)", "before_relaxation": {"source": "a guess, made by putting other elements into another crystal's structure, and relaxing or resizing it with learned potentials", "space_group": "R-3", "cell": {"a": 5.056, "c": 29.82}, "sites": [["Rb", "6c", 0, 0, 0.2107], ["Co", "6c", 0, 0, 0.335], ["As", "6c", 0, 0, 0.0584], ["O", "6c", 0, 0, 0.1149], ["O", "18f", 0.0063, 0.3258, 0.9599]]}}, "notes_on_the_results": {"notes": ["Through its 6 O, Co shares edges with 3 Co, and corners with 6 As. Through its 4 O, As shares corners with 6 Co. That count leaves out Rb.", "The relaxed crystal is itself among the listed phases, one built by analogy with a form of KCoAsO₄.", "Occupations of the d shells' natural orbitals, out of 1 for each spin, with U = 2.3 eV on Co: Co, majority 1.00 × 3, 0.99 × 2 and minority 0.99 × 2, 0.11 × 2, 0.04.", "The electrons with a U may settle in several states, and this is the lowest that a search found in this cell."]}, "run_times": {"relaxation_and_ground_state": ["The learned potential PET-OMat, first guess at the structure, which DFT may not use (14 atoms): 17 s on 4 vCPUs (Intel Xeon).", "r²SCAN+U single point, 2 runs (14 atoms, 49 k-points, spin-polarised): 24 to 33 s each on 4 vCPUs (Intel Xeon).", "r²SCAN+U search for the lowest filling of the orbitals, 2 runs (spin-polarised, light settings): 36 s (28 atoms, 8 k-points) and 49 s (14 atoms, 16 k-points) on 4 vCPUs (Intel Xeon).", "r²SCAN+U single point, 8 runs: from 10 s (14 atoms, 49 k-points, light settings) to 24 s (28 atoms, 25 k-points, spin-polarised, light settings) on 4 vCPUs (Intel Xeon), summing to 2.4 min.", "r²SCAN+U single point, 11 runs (spin-polarised): from 10 s (28 atoms, 12 k-points, light settings) to 82 s (28 atoms, 128 k-points) on 16 vCPUs (Intel Xeon), summing to 5.6 min.", "r²SCAN+U relaxation (14 atoms, 49 k-points, spin-polarised, 5 steps): 13 s on 16 vCPUs (Intel Xeon).", "r²SCAN+U single point with band energies, 2 runs (28 atoms, 128 k-points, spin-polarised): 46 s (bands at 7 k-points) and 72 s (bands at 109 k-points) on 16 vCPUs (Intel Xeon).", "Together these used 2.4 vCPU-hours."]}}